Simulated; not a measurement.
{"formula": "CuSb6O8(SO4)2", "space_group": "P-1", "property": "surface energy and band edges", "of": {"face": "(0 0 1)", "termination": "O, with O at 0.71 Å and S at 1.13 Å beneath it as cut"}, "method": {"name": "r²SCAN+rVV10 on a slab, with HSE06 for the band edges that are marked so", "program": "dft", "known_error": "Magnets with a gap are untested, and on ten faces of other crystals ionisation energies were on average 0.8 eV too low in r²SCAN and 0.4 eV off in HSE06, and up to 1.7 and 1.1 too low."}, "notes": ["The slab was started in the crystal's magnetic order, and no other was tried at the face.", "Layers, chains or molecules can stay where the learned potential left them, with forces under the limit, so the outer atoms' moves are unsure.", "The moments are sizes, for each element's outermost atoms, however deep those lie. Each is within a sphere whose radius is about 0.4 of its atom's shortest bond, so a change in that bond at the face changes the value by that alone.", "The cut breaks only long contacts, 5.0 Sb–O (2.81 Å) per nm², for the two new faces together.", "The slab's atoms weren't shaken in DFT, so any distortion that orders the orbitals at the face may have been missed. In our tests with a U on six faces whose ions have a choice of orbitals, shaking lowered two surface energies, by 12 and 23%.", "The slab is bare and stoichiometric. A learned potential (PET-OMat) chose its cut and starting positions, from which r²SCAN+rVV10 relaxed it, with its middle held. A reconstruction may have been missed.", "The values leave out spin–orbit coupling.", "The remaining notes are on the crystal's structure and ground state.", "r²SCAN binds monovalent Cu in oxides too weakly against divalent Cu and the metal, by about 0.1 eV for each Cu atom in our test against measurement. So it makes Cu₂O unstable against CuO and Cu, though the real one is stable.", "Without a U, the gap in r²SCAN+rVV10 of a compound with moments on an open d shell can be several times too narrow.", "r²SCAN+rVV10 can choose the wrong magnetic order, or give one to a crystal that really has none."], "structure": {"cell": {"a": 5.514, "b": 7.654, "c": 9.263, "alpha": 96.37, "beta": 93.7, "gamma": 109.89}, "sites": [["Cu", "1a", 0, 0, 0], ["Sb", "2i", 0.2963, 0.9822, 0.7195], ["Sb", "2i", 0.3423, 0.356, 0.303], ["Sb", "2i", 0.3431, 0.6636, 0.9829], ["O", "2i", 0.0361, 0.16, 0.1835], ["O", "2i", 0.058, 0.5187, 0.2715], ["O", "2i", 0.1058, 0.2603, 0.5982], ["O", "2i", 0.2482, 0.8499, 0.2533], ["O", "2i", 0.323, 0.7342, 0.4791], ["O", "2i", 0.3314, 0.129, 0.9227], ["O", "2i", 0.4422, 0.7985, 0.7961], ["O", "2i", 0.4638, 0.48, 0.1278], ["S", "2i", 0.1283, 0.712, 0.3559]], "relaxed_in": "r²SCAN+rVV10", "starting_structure": "a measured one from the Crystallography Open Database", "slab": {"atoms": 150, "thickness_A": 27.5, "surface_cell": {"a": 5.51, "b": 14.4, "gamma": 88.8}}}, "values": {"surface_energy_J_per_m2": 0.28, "ionisation_energy_eV": 7.15, "electron_affinity_eV": 5.79, "ionisation_energy_hse06_eV": 7.68, "electron_affinity_hse06_eV": 4.76, "gap_at_face_eV": 1.36, "tensile_surface_stress_averaged_over_directions_N_per_m": 0.1, "outer_atoms_move_out_from_slab_middle_A": {"O": 0.01}, "moment_within_spheres_of_topmost_atoms_μB": {"Cu": 0.66}, "their_moment_within_spheres_in_the_crystal_μB": {"Cu": 0.66}}, "ground_state": {"method": "r²SCAN+rVV10", "program": "dft", "energy_above_hull_meV_per_atom": 10, "magnetic_order": "antiferromagnetic"}, "run_times": {"this_property": ["The learned potential PET-OMat, first guess at the structure, which DFT may not use (50 atoms): 21 s on 4 vCPUs (AMD EPYC).", "The learned potential PET-OMat, screening and relaxations of candidate slabs, 5 runs: from 16 s (at most 96 atoms) to 26 min (at most 200 atoms, 13 faces) on 16 vCPUs, summing to 47 min.", "r²SCAN+rVV10 relaxation in a fixed cell, 6 runs (spin-polarised, cell with vacuum): from 2.5 min (100 atoms, 3 k-points, 9 steps) to 3.5 min (150 atoms, 6 k-points, 8 steps) on 16 vCPUs (AMD EPYC), summing to 18 min.", "r²SCAN+rVV10 single point, 12 runs (spin-polarised): from 18 s (50 atoms, 16 k-points) to 3.1 min (150 atoms, 4 k-points, cell with vacuum) on 16 vCPUs (AMD EPYC), summing to 16 min.", "r²SCAN+rVV10 single point with band energies, 4 runs (spin-polarised): from 20 s (50 atoms, 12 k-points, bands at 1 k-point) to 8.0 min (150 atoms, 8 k-points, bands at 22 k-points, cell with vacuum) on 16 vCPUs (AMD EPYC), summing to 20 min.", "HSE06 single point with band energies (50 atoms, 12 k-points, bands at 2 k-points, spin-polarised): 97 s on 32 vCPUs (AMD EPYC).", "HSE06 single point, 3 runs (spin-polarised, cell with vacuum): from 3.5 min (50 atoms, 6 k-points) to 9.5 min (100 atoms, 3 k-points) on 16 vCPUs (AMD EPYC), summing to 20 min.", "Together these used 33 vCPU-hours.", "These runs were for 3 cuts of its faces together."]}}